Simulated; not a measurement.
{"formula": "Ag5MnTe6", "space_group": "C2/m", "property": "electric field gradients and quadrupole couplings", "method": {"name": "r²SCAN+rVV10", "program": "dft", "known_error": "In our tests on 74 crystals, none a known magnet or with a U, 83 quadrupole couplings lay typically 10% from the measured ones, but small ones can be far off, and in four salts with nearly degenerate d orbitals Fe's Mössbauer splittings were mostly 1.6 to 3 times too large."}, "notes": ["The gradients are for atoms at rest. Vzz is the tensor's principal value of largest size. A coupling is the size of eQVzz/h, for the isotope's tabulated quadrupole moment Q (Stone, IAEA, INDC(NDS)-0833, 2021). A site's number counts its element's sites in the structure's order.", "Spin–orbit coupling is left out, which can move the gradients at and beside Te. In our tests it moved some heavy elements' by next to nothing, and Bi's in Bi₂Se₃ by over half.", "The gradients are those of the magnetic state, whose order, uneven filling of the orbitals or slight distortion can give a site a gradient or an asymmetry that the structure's symmetry forbids. Where it makes a site's atoms differ, the largest is given. An NQR line leaves out the hyperfine field of that order, which would split it.", "The remaining notes are on the crystal's structure and ground state.", "r²SCAN+rVV10 can give a metal moments that are too large, or that the real one lacks, and can choose the wrong order."], "caution": "Some of these results are doubtful; see the notes after them.", "values": {"sites": {"Ag1": {"Vzz_1e21_V_per_m2": 2.73, "asymmetry": 0.15}, "Ag2": {"Vzz_1e21_V_per_m2": -2.3, "asymmetry": 0.09}, "Ag3": {"Vzz_1e21_V_per_m2": 1.6, "asymmetry": 0.37}, "Mn": {"Vzz_1e21_V_per_m2": -0.83, "asymmetry": 0.24, "Vzz_axis": "towards a neighbouring Te", "isotope": "55Mn", "quadrupole_coupling_size_MHz": 6.62, "highest_NQR_line_MHz": 1.96}, "Te1": {"Vzz_1e21_V_per_m2": -9.13, "asymmetry": 0.83}, "Te2": {"Vzz_1e21_V_per_m2": -6.26, "asymmetry": 0.16}}}, "structure": {"cell": {"a": 7.077, "b": 12.287, "c": 7.13, "beta": 110.04}, "sites": [["Ag", "2a", 0, 0, 0], ["Ag", "4g", 0, 0.3366, 0], ["Ag", "4h", 0, 0.1694, 0.5], ["Mn", "2d", 0, 0.5, 0.5], ["Te", "4i", 0.2539, 0, 0.7285], ["Te", "8j", 0.2384, 0.3395, 0.7507]], "relaxed_in": "r²SCAN+rVV10", "starting_structure": "a calculated one from the Alexandria database"}, "ground_state": {"method": "r²SCAN+rVV10", "program": "dft", "energy_above_hull_meV_per_atom": 42, "magnetic_order": "ferromagnetic"}, "notes_on_the_results": {"notes": ["At Mn, a coarser mesh of k-points changes the gradient by 7%.", "By Löwdin's projections, Mn's d orbitals hold 5.44 electrons, and dxy + dx²−y² − (dxz + dyz)/2 − dz² is 0.00, with z along the axis of Vzz. These counts move charge from anions to cations, so they compare only between sites with like neighbours, and to about 0.03 electron. A positive imbalance makes Vzz more positive, but uneven p orbitals, which aren't counted, often outweigh it.", "At Ag1, Ag2, Ag3, Te1 and Te2, a coarser mesh of k-points may change the gradient by up to a quarter, or by 0.04 × 10²¹ V/m² where it is small.", "Where the asymmetry is near 1, Vzz's sign and axis say little."]}, "run_times": {"this_property": ["r²SCAN+rVV10 single point with electric field gradients, 2 runs (12 atoms, spin-polarised): 2.1 min (288 k-points) and 5.7 min (9×9×9 k-mesh) on 16 vCPUs (Intel Xeon).", "r²SCAN+rVV10 single point (12 atoms, 320 k-points, spin-polarised): 2.2 min on 16 vCPUs (Intel Xeon).", "Together these used 2.7 vCPU-hours."]}}